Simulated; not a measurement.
{"material": "amorphous SiO₂/largely crystalline HfO₂ with an oxide layer of 75% Mg and 25% W", "family": "dipole layers between amorphous silica and largely crystalline hafnia", "design": {"dopant": "Mg", "codopant": "W", "share": 25}, "added_cations_1e14_per_cm2": {"Mg": 5.44, "W": 1.81}, "method": "Learned potentials made this structure. NEP89 quenched the two films, and PET-MAD relaxed them, and then, with every mass set to 25 u, melted the middle of the stack at 5000 K, held it at 3200 K for 4.5 ps, cooled it to 1400 K in 9 ps and then to 100 K, and relaxed it. r²SCAN at 500 eV (PAW, Γ point, dipole correction) then relaxed it for up to 12 steps, towards 0.12 eV/Å. Atoms tagged 0 stayed where the potentials put them, and those tagged 2 moved as one body. The undoped stacks' and crystalline oxides' values were calculated beforehand in the DFT code, with the same PAW files. A threshold shift is the vacuum step of a blank, which is the same stack with a layer of HfO₂, less this stack's.", "check_against_measurements": "This method missed its check: for six elements, differences between mean shifts were 0.32 V off, where 0.25 was allowed and predicting no change gives 0.44. That supports a large change's direction, and not its size. The other quantities are unchecked. No measured shift was compared for W.", "limits": "There is no silicon channel, gate metal or fixed charge, and the layer was put at the interface by hand. The potentials have no explicit long-range electrostatics. PET-MAD's energies favour large dipoles more than r²SCAN's do, so it probably exaggerates differences between layers. The slab's free faces can set its gap. The melt's height is fixed by an assumed volume for each oxide, which the added thickness mostly repeats.", "note": "This is one small glass. Its step scatters from glass to glass by 0.6 to 1.2 V, depending on the layer, so only the mean of many is a prediction. A state's shares are as the DFT code divides it among the atoms, and another division would give other shares.", "zero_of_the_shifts": "The blank only adds HfO₂ to HfO₂, which should shift nothing, yet its vacuum step lies 0.26 ± 0.05 V from that of the stack with no layer, for an unknown cause. So the zero of these shifts is unsure by about that much, and those from the blank were mostly more negative than the measured ones. This layer's mean shift is negative from the blank and positive from the stack with no layer, so the calculation doesn't show which way it moves a threshold.", "threshold_shift_of_all_cells_V": {"mean": -0.252, "standard_error": 0.067, "cells": 127, "mean_from_the_stack_with_no_layer": 0.016}, "r2SCAN": {"vacuum_step_hafnia_less_silica_eV": -1.343, "slab_gap_eV": 3.096, "highest_filled_state_shares": {"Si": 0.0, "O": 0.96, "Hf": 0.03, "W": 0.01, "Mg": 0.01}, "lowest_empty_state_shares": {"Si": 0.01, "O": 0.39, "Hf": 0.03, "W": 0.57, "Mg": 0.01}, "threshold_shift_V": -0.74, "largest_force_left_eV_per_angstrom": 0.106, "dopants": {"Mg": {"effective_coordination_number": 3.99, "oxygen_bond_angstrom": 1.977, "share_of_its_oxygens_on_Si": 0.48, "share_of_its_oxygens_on_Hf": 0.52}, "W": {"effective_coordination_number": 4.1, "oxygen_bond_angstrom": 1.812, "share_of_its_oxygens_on_Si": 0.11, "share_of_its_oxygens_on_Hf": 0.44}}, "Si_O_Si_bridges": 43, "oxygens_on_one_Si": 10, "O_O_bonds": 0}, "structure_from_the_learned_potentials": {"cell_angstrom": [10.5, 10.5, 29.0], "elements": "Si Si Si O O Si O Si O O O O O Si O Si O Si O O O Si O O Si O O O O O Si Si Si O Si Si O Si O O O O Si O Si O O O O O Si Si O O O Si Si O O O Si O O Si O O O O O O O O Hf O O O Hf O O O O O O O O O O O Hf Hf O O O O Hf O Hf Hf Hf Hf Hf O O O O Hf O Hf O Hf Hf O O O O Hf O O Hf O Hf Hf Hf O O Hf Hf O Hf Hf O O O O Hf O O O O O O O O O O O O O O W O Mg O Mg O W Mg Mg O O O Mg Mg O", "tags": "10000010011110101010001000001111110011000001101000111111111011110110100012221221221222211111122111212121121212221121112221122111221221211122122111111111111111111111", "positions_angstrom": [[4.651, 6.271, 11.99], [4.351, 6.326, 8.911], [2.448, 8.462, 8.062], [2.838, 4.144, 6.222], [7.627, 9.33, 5.364], [5.653, 1.527, 7.812], [5.164, 0.731, 9.119], [7.677, 0.293, 6.059], [6.146, 0.677, 6.492], [5.974, 5.62, 15.062], [7.896, 2.792, 18.363], [6.223, 6.682, 12.082], [4.065, 6.159, 10.491], [7.079, 5.138, 6.165], [7.382, 8.881, 11.022], [1.261, 4.443, 6.472], [1.989, 3.779, 10.501], [0.442, 7.311, 6.413], [4.136, 9.569, 10.962], [1.574, 8.473, 6.679], [0.241, 3.421, 5.671], [9.214, 2.897, 5.987], [9.289, 4.747, 12.647], [8.537, 1.519, 5.328], [8.112, 7.9, 5.994], [5.745, 7.101, 8.753], [7.882, 7.853, 7.615], [10.353, 6.924, 7.864], [9.938, 3.576, 10.064], [9.533, 10.197, 12.256], [0.2, 7.4, 9.386], [8.988, 9.049, 11.395], [7.492, 7.28, 11.379], [0.453, 5.999, 10.263], [7.291, 6.694, 8.604], [4.309, 4.074, 6.901], [2.95, 2.277, 12.613], [8.569, 3.445, 13.117], [3.362, 9.729, 8.41], [4.557, 2.524, 7.213], [8.149, 4.062, 5.603], [8.451, 0.153, 7.477], [8.473, 1.536, 8.345], [9.735, 8.475, 10.066], [3.83, 0.075, 9.72], [7.405, 5.312, 7.756], [1.556, 8.257, 9.381], [3.285, 7.091, 7.976], [7.002, 2.208, 8.415], [9.685, 7.836, 5.56], [3.464, 9.015, 12.344], [9.672, 2.176, 10.849], [7.915, 6.43, 10.057], [4.657, 4.884, 12.806], [9.414, 2.652, 14.27], [0.2, 2.139, 15.075], [2.21, 2.316, 11.234], [9.157, 1.12, 9.741], [0.635, 1.756, 11.498], [4.376, 4.826, 8.335], [5.659, 4.39, 14.006], [8.885, 7.524, 12.252], [4.837, 3.395, 14.988], [0.738, 4.429, 9.686], [0.984, 4.418, 8.092], [2.805, 1.253, 10.139], [1.936, 9.275, 12.448], [9.368, 2.627, 7.585], [7.55, 4.83, 19.896], [7.318, 6.586, 5.43], [1.026, 5.926, 5.834], [5.529, 4.662, 5.975], [1.234, 9.964, 19.566], [3.703, 6.486, 21.849], [6.19, 1.24, 23.608], [3.703, 9.986, 21.851], [6.278, 3.176, 19.548], [6.232, 6.487, 21.652], [0.985, 6.482, 21.673], [2.512, 1.22, 19.827], [6.189, 4.738, 23.606], [3.39, 1.233, 23.669], [5.28, 1.246, 19.85], [8.63, 8.234, 23.672], [0.944, 4.733, 23.629], [6.19, 8.243, 23.602], [8.959, 2.98, 21.857], [3.572, 8.442, 15.994], [6.267, 9.786, 19.506], [3.656, 8.212, 18.16], [4.897, 8.179, 19.957], [10.264, 4.731, 20.084], [2.029, 4.828, 19.045], [6.232, 9.993, 21.648], [2.242, 6.484, 23.252], [10.386, 9.976, 18.063], [0.821, 6.529, 19.49], [1.566, 4.453, 16.978], [10.077, 1.231, 22.152], [9.324, 1.343, 18.221], [7.483, 9.985, 23.236], [10.342, 8.385, 20.116], [0.986, 9.985, 21.671], [4.82, 6.591, 17.826], [10.127, 5.101, 16.537], [2.241, 2.982, 23.252], [7.895, 0.036, 18.731], [10.074, 4.731, 22.154], [1.429, 6.704, 17.342], [7.482, 6.484, 23.239], [2.241, 9.984, 23.253], [8.959, 9.982, 21.855], [7.273, 8.055, 19.108], [2.25, 8.11, 19.543], [6.234, 2.983, 21.649], [1.346, 2.98, 19.605], [8.497, 2.356, 11.905], [10.449, 3.188, 18.155], [7.482, 2.981, 23.238], [3.39, 8.234, 23.668], [4.821, 4.736, 22.133], [5.04, 4.701, 16.727], [6.231, 6.355, 19.425], [0.987, 2.978, 21.67], [3.705, 2.985, 21.853], [8.943, 4.718, 18.359], [3.8, 1.259, 18.189], [9.575, 6.647, 18.5], [4.82, 8.238, 22.13], [4.822, 1.236, 22.132], [2.472, 10.104, 17.835], [0.946, 8.235, 23.629], [8.628, 4.731, 23.67], [10.076, 1.357, 16.362], [10.075, 8.234, 22.154], [5.008, 4.711, 19.997], [10.392, 1.273, 19.976], [3.235, 5.073, 16.244], [0.946, 1.235, 23.629], [8.632, 1.23, 23.671], [5.101, 2.98, 17.862], [8.96, 6.483, 21.86], [3.389, 4.735, 23.667], [2.407, 2.621, 17.733], [7.024, 5.49, 17.544], [6.264, 8.927, 15.601], [1.166, 0.914, 14.549], [3.81, 7.457, 12.663], [4.978, 9.841, 17.922], [0.068, 7.004, 15.909], [0.735, 8.636, 15.698], [0.762, 0.167, 12.821], [1.354, 3.269, 15.285], [10.344, 6.222, 12.524], [0.534, 6.409, 14.312], [4.667, 9.666, 15.38], [0.996, 10.36, 16.394], [9.048, 8.585, 18.608], [7.02, 3.702, 13.529], [4.358, 9.755, 13.596], [4.12, 0.835, 15.916], [6.985, 6.987, 16.069], [3.096, 2.417, 14.53], [8.834, 7.488, 15.984]]}, "structure_after_r2SCAN": {"cell_angstrom": [10.5, 10.5, 29.0], "elements": "Si Si Si O O Si O Si O O O O O Si O Si O Si O O O Si O O Si O O O O O Si Si Si O Si Si O Si O O O O Si O Si O O O O O Si Si O O O Si Si O O O Si O O Si O O O O O O O O Hf O O O Hf O O O O O O O O O O O Hf Hf O O O O Hf O Hf Hf Hf Hf Hf O O O O Hf O Hf O Hf Hf O O O O Hf O O Hf O Hf Hf Hf O O Hf Hf O Hf Hf O O O O Hf O O O O O O O O O O O O O O W O Mg O Mg O W Mg Mg O O O Mg Mg O", "tags": "10000010011110101010001000001111110011000001101000111111111011110110100012221221221222211111122111212121121212221121112221122111221221211122122111111111111111111111", "positions_angstrom": [[4.5, 6.383, 11.973], [4.351, 6.326, 8.911], [2.448, 8.462, 8.062], [2.838, 4.144, 6.222], [7.627, 9.33, 5.364], [5.653, 1.527, 7.812], [5.1, 0.787, 9.131], [7.677, 0.293, 6.059], [6.146, 0.677, 6.492], [5.553, 5.673, 14.977], [7.213, 3.013, 18.344], [6.106, 6.646, 12.059], [3.951, 6.267, 10.464], [7.079, 5.138, 6.165], [7.271, 8.816, 10.935], [1.261, 4.443, 6.472], [1.89, 3.788, 10.531], [0.442, 7.311, 6.413], [4.043, 9.711, 11.029], [1.574, 8.473, 6.679], [0.241, 3.421, 5.671], [9.214, 2.897, 5.987], [8.711, 4.943, 12.605], [8.537, 1.519, 5.328], [8.112, 7.9, 5.994], [5.745, 7.101, 8.753], [7.882, 7.853, 7.615], [10.353, 6.924, 7.864], [9.848, 3.647, 10.074], [9.327, 10.254, 12.184], [0.175, 7.423, 9.389], [8.857, 9.052, 11.344], [7.404, 7.23, 11.379], [0.396, 6.016, 10.264], [7.291, 6.694, 8.604], [4.309, 4.074, 6.901], [2.73, 2.246, 12.665], [8.125, 3.553, 13.023], [3.362, 9.729, 8.41], [4.557, 2.524, 7.213], [8.149, 4.062, 5.603], [8.451, 0.153, 7.477], [8.473, 1.536, 8.345], [9.693, 8.494, 10.053], [3.755, 0.133, 9.722], [7.405, 5.312, 7.756], [1.54, 8.263, 9.374], [3.285, 7.091, 7.976], [7.002, 2.208, 8.415], [9.685, 7.836, 5.56], [3.327, 9.17, 12.396], [9.528, 2.252, 10.855], [7.883, 6.392, 10.063], [4.311, 4.983, 12.739], [8.995, 2.842, 14.2], [-0.287, 2.279, 15.063], [2.063, 2.312, 11.247], [9.119, 1.15, 9.753], [0.468, 1.816, 11.528], [4.376, 4.826, 8.335], [5.24, 4.418, 13.955], [8.785, 7.573, 12.243], [4.363, 3.508, 14.968], [0.678, 4.454, 9.677], [0.984, 4.418, 8.092], [2.68, 1.286, 10.122], [1.786, 9.386, 12.452], [9.368, 2.627, 7.585], [6.833, 5.053, 19.836], [7.318, 6.586, 5.43], [1.026, 5.926, 5.834], [5.529, 4.662, 5.975], [0.521, 10.162, 19.568], [2.939, 6.704, 21.83], [5.426, 1.457, 23.589], [2.939, 10.203, 21.832], [5.58, 3.391, 19.536], [5.468, 6.704, 21.633], [0.221, 6.7, 21.654], [1.776, 1.398, 19.823], [5.425, 4.955, 23.587], [2.626, 1.45, 23.65], [4.548, 1.437, 19.81], [7.866, 8.451, 23.653], [0.18, 4.95, 23.61], [5.426, 8.46, 23.583], [8.195, 3.197, 21.838], [2.978, 8.634, 15.959], [5.545, 9.974, 19.484], [2.891, 8.325, 18.118], [4.145, 8.394, 19.916], [9.497, 5.0, 20.039], [1.305, 5.014, 19.073], [5.468, 10.21, 21.629], [1.478, 6.701, 23.233], [9.688, 10.177, 18.053], [0.115, 6.756, 19.444], [1.05, 4.63, 16.978], [9.313, 1.448, 22.133], [8.627, 1.545, 18.164], [6.719, 10.202, 23.217], [9.606, 8.583, 20.106], [0.222, 10.202, 21.652], [4.11, 6.743, 17.832], [9.632, 5.276, 16.574], [1.477, 3.199, 23.233], [7.161, 0.237, 18.673], [9.31, 4.948, 22.135], [0.914, 6.938, 17.37], [6.718, 6.701, 23.22], [1.477, 10.201, 23.234], [8.195, 10.199, 21.836], [6.6, 8.259, 19.272], [1.527, 8.319, 19.569], [5.47, 3.2, 21.63], [0.626, 3.154, 19.603], [8.27, 2.473, 11.808], [9.752, 3.352, 18.154], [6.718, 3.198, 23.219], [2.626, 8.451, 23.649], [4.057, 4.953, 22.114], [4.498, 4.884, 16.647], [5.499, 6.575, 19.41], [0.223, 3.195, 21.651], [2.941, 3.202, 21.834], [8.273, 4.93, 18.326], [3.118, 1.442, 18.179], [8.922, 6.919, 18.329], [4.056, 8.455, 22.111], [4.058, 1.453, 22.113], [1.797, 10.279, 17.848], [0.182, 8.452, 23.61], [7.864, 4.948, 23.651], [9.489, 1.549, 16.331], [9.311, 8.451, 22.135], [4.304, 4.917, 19.995], [9.636, 1.473, 19.959], [2.688, 5.232, 16.175], [0.182, 1.452, 23.61], [7.868, 1.447, 23.652], [4.447, 3.215, 17.842], [8.196, 6.7, 21.841], [2.625, 4.952, 23.648], [1.76, 2.826, 17.776], [6.381, 5.764, 17.495], [5.749, 9.023, 15.799], [0.67, 1.03, 14.587], [3.752, 7.619, 12.663], [4.312, 9.976, 17.843], [-0.461, 7.113, 15.828], [0.081, 8.794, 15.692], [0.53, 0.207, 12.848], [0.874, 3.391, 15.302], [10.095, 6.151, 12.548], [0.251, 6.455, 14.347], [4.182, 9.836, 15.555], [0.348, 10.505, 16.402], [8.326, 8.823, 18.648], [6.557, 3.648, 13.448], [4.052, 9.929, 13.735], [3.536, 1.036, 15.985], [6.478, 7.114, 15.922], [2.655, 2.46, 14.581], [8.31, 7.408, 15.546]]}, "run_times": ["melt and quench of 2 cells with the learned potential PET-MAD, 64 runs (164 atoms): 1,999 to 5,488 s each on 4 vCPUs (AMD EPYC, Intel Xeon).", "r²SCAN relaxation, 128 runs (164 atoms): 104 to 896 s each on 16 vCPUs (AMD EPYC, Intel Xeon).", "HSE06 single point, 4 runs (164 atoms): 408 to 715 s each on 16 vCPUs (AMD EPYC, Intel Xeon)."]}